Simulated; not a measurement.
{"formula": "Zn2SnGeAs4", "space_group": "I-4", "property": "relaxed structure and formation energy", "method": {"name": "r²SCAN", "program": "dft", "known_error": "On compounds other than oxides and halides in our tests, it missed measured formation enthalpies by 0.06 eV per atom and volumes by 1.6% on average. Its competing phases and elements may have used any of our builds. Put on one zero, their energies agreed within 0.13 meV per atom in nine of ten, but about one magnetic run in fifty ended in another state."}, "notes": ["A learned potential took the relaxation's first steps, and DFT finished it. No distortion of lower symmetry was looked for, except any that an order of spins or orbitals brings, so the crystal may be unstable against one.", "The values with spin–orbit coupling rest on a further run, with no atom moved. All the others leave it out.", "The hull is built from a list of measured and predicted phases of these elements, in the same method. Most of those were relaxed by a learned potential and then loosely by DFT, which in a few left the potential's cell as it was.", "A label such as Zn1 counts that element's sites, in the structure's order.", "Our list of phases has no other structure of this formula, so none was compared."], "caution": "Some of these results are doubtful; see the notes after them.", "values": {"formation_energy_eV_per_atom": -0.239, "energy_above_hull_meV_per_atom": 6, "cohesive_energy_eV_per_atom": 2.93, "band_gap_eV": 0.48, "gap_is_direct": true, "least_direct_gap_eV": 0.48, "density_g_per_cm3": 5.4, "volume_Å3_per_atom": 23.9, "magnetic_order": "none", "formation_energy_with_spin_orbit_eV_per_atom": -0.238, "band_gap_with_spin_orbit_eV": 0.38, "least_direct_gap_with_spin_orbit_eV": 0.38, "dimensions_of_bonding": 3, "is_polar": false, "nearest_neighbours_Å": {"Ge–As": 2.45, "Zn–As": 2.45, "Sn–As": 2.61}, "neighbours": {"Zn1": "4 As at 2.45 Å [ZnAs₄ tetrahedron, angles 105 to 112°]", "Zn2": "4 As at 2.47 Å [ZnAs₄ tetrahedron]", "Sn": "4 As at 2.61 Å [SnAs₄ tetrahedron]", "Ge": "4 As at 2.45 Å [GeAs₄ tetrahedron]", "As": "2 Zn at 2.45 and 2.47 Å, 1 Ge at 2.45 Å and 1 Sn at 2.61 Å"}, "lowest_mixture_of_other_formulas": [{"formula": "ZnGeAs2", "space_group": "I-42d", "share_of_atoms": 0.5, "formation_energy_eV_per_atom": -0.229, "structure_is_from": "the Materials Project"}, {"formula": "ZnSnAs2", "space_group": "I-42d", "share_of_atoms": 0.5, "formation_energy_eV_per_atom": -0.261, "structure_is_from": "the Materials Project"}], "energy_above_that_mixture_meV_per_atom": 6}, "structure": {"cell": {"a": 5.768, "c": 11.494}, "sites": [["Zn", "2a", 0, 0, 0], ["Zn", "2c", 0, 0.5, 0.25], ["Sn", "2b", 0, 0, 0.5], ["Ge", "2d", 0, 0.5, 0.75], ["As", "8g", 0.236, 0.2392, 0.8698]], "relaxed_in": "r²SCAN", "before_relaxation": {"source": "a calculated one from the Open Quantum Materials Database", "space_group": "I-4", "cell": {"a": 5.854, "c": 11.621}, "sites": [["Zn", "2a", 0, 0, 0], ["Zn", "2c", 0, 0.5, 0.25], ["Sn", "2b", 0, 0, 0.5], ["Ge", "2d", 0, 0.5, 0.75], ["As", "8g", 0.2362, 0.2387, 0.8699]]}}, "notes_on_the_results": {"notes": ["With a gap as narrow as this crystal's, r²SCAN can put the wrong valley lowest, as it does in Ge.", "Through its 4 As, each Zn shares corners with 4 Zn (Zn–As–Zn 112°), 4 Sn and 4 Ge. Through its 4 As, Sn shares corners with 8 Zn and 4 Ge. Through its 4 As, Ge shares corners with 8 Zn and 4 Sn.", "The formation energy is relative to hcp Zn, grey Sn, diamond Ge and black As (not its usual form).", "No moments survive from a start with parallel spins.", "The band gap is direct, at Γ.", "In r²SCAN, a gap as narrow as this crystal's is often half the real one, or less."]}, "run_times": {"relaxation_and_ground_state": ["The learned potential PET-MAD, first guess at the structure, which DFT may not use (8 atoms): 10 s on 4 vCPUs (Intel Xeon).", "r²SCAN single point, 4 runs (8 atoms): from 9 s (75 k-points) to 26 s (256 k-points) on 4 vCPUs (Intel Xeon), summing to 77 s.", "r²SCAN relaxation (8 atoms, 5×5×5 k-mesh, 4 steps): 32 s on 4 vCPUs (Intel Xeon Platinum 8259CL).", "r²SCAN single point with band energies, 2 runs (8 atoms, 128 k-points): 7 s (bands at 3 k-points) and 17 s (bands at 97 k-points) on 4 vCPUs.", "r²SCAN+SOC single point with band energies (8 atoms, 75 k-points, bands at 8 k-points): 14 s on 4 vCPUs (AMD EPYC 9R45).", "Together these used 10 vCPU-minutes."]}}